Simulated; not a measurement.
{"material": "CuAu(101) on TiO₂(101) (anatase structure)", "family": "metal films on oxides and halides", "design": {"metal": "CuAu(101)", "substrate": "anatase(101)"}, "interface": "CuAu(101) on TiO₂(101) (anatase structure)", "metal_structure": "L1₀", "model": "A clean film on a clean face, at 0 K. It is strained to a common cell with at least six of its atoms to a layer, and never to a smaller one or a multiple of that, even where the two lattices match, so it usually meets the face at many different sites. The work of adhesion is the work to part them, or twice the metal's surface energy if that is less. The contact angle follows from it by the Young–Dupré equation.", "method": "r²SCAN+rVV10 with PAW at 450 eV, in the DFT code. The learned potential PET-MAD searched for the face's reconstruction and the film's placing, and DFT relaxed the lowest that it found, with the ceramic's lower half held and the film's outer layers rigid. There is no dipole correction. Each material's crystal and surface energy, and an insulator's band edges, were calculated once beforehand, and aren't among this design's timed runs.", "check_against_measurements": {"summary": "The work of adhesion was compared with published wetting, mostly read at second hand (Harding 1970, Ogino 1973, Li 1992, Gladkikh 2015, and others). Nearly all is of liquid drops, whose works were divided by 0.78, the median ratio of the liquids' measured tensions to the calculated surface energies. On 46 pairs, changes were 0.73 J/m² off, against 0.84 for predicting none, but changes of substrate alone were no better than predicting none, and Fe, Co and Ni on silica came out about 1 J/m² too low. So the least change is supported only for a change of metal. A single contact angle, fitted to all pairs, does better, at 0.60. Pairs that reacted in the laboratory were left out, though some are allowed here, such as Ti on MgO. The angle was not scored, and the height and the barrier are unchecked. Three pairs that were found later, on Y₂O₃ and BaTiO₃, were missed by 0.4 to 0.6 J/m², and leave those figures nearly as they are. Only 16 of the listed crystals were compared, so the rest are unchecked, as are films of Sb, Bi and compounds.", "properties": {"work of adhesion": {"bar": "missed, with an error in a change of 0.73 J/m² where at most 0.45 was allowed, and 73% of signs right where 80% were needed", "least_change_taken_as_resolved": "0.8 J/m²"}}, "failed": {"a work of adhesion's change between two substrates": "an error in a change of 0.68 J/m², against a bar of 0.45 and 0.60 for predicting no change"}}, "warnings": ["A barrier below about 1 eV may be no barrier at all, since r²SCAN's Fermi level stops near its own conduction edge, which lies up to 0.8 eV below HSE06's.", "There is no Hubbard U, and no spin unless the metal is a magnet, so electrons that pass to the oxide's cations are poorly described.", "The film is perfectly ordered, and none of its elements is let gather at a face. Its contact angle is only formal."], "work_of_adhesion_J_per_m2": 0.62, "work_to_part_J_per_m2": 0.62, "work_to_part_before_sides_relax_J_per_m2": 0.79, "work_to_part_by_PET_MAD_J_per_m2": 0.27, "given_back_as_sides_relax_J_per_m2": {"film": 0.06, "ceramic": 0.11}, "contact_angle_degrees": 124, "metal_surface_energy_J_per_m2": 1.41, "ceramic_surface_energy_mean_of_both_faces_J_per_m2": 0.91, "first_layer_above_highest_ceramic_atom_angstrom": 2.16, "first_layer_to_nearest_ceramic_atom": {"Au–O": {"least_angstrom": 2.43, "mean_angstrom": 2.91, "film_atoms": 6, "film_atoms_near_the_least": 2, "near_means_within_angstrom": 0.35}, "Au–Ti": {"least_angstrom": 3.22, "mean_angstrom": 3.55, "film_atoms": 6, "film_atoms_near_the_least": 4, "near_means_within_angstrom": 0.35}, "Cu–O": {"least_angstrom": 2.06, "mean_angstrom": 2.68, "film_atoms": 6, "film_atoms_near_the_least": 2, "near_means_within_angstrom": 0.35}, "Cu–Ti": {"least_angstrom": 3.14, "mean_angstrom": 3.46, "film_atoms": 6, "film_atoms_near_the_least": 3, "near_means_within_angstrom": 0.35}}, "in_the_top_angstrom_of_a_cell_of_the_bare_face": "2 O and 1 Ti", "area_angstrom2": 77.4, "film_principal_strains": [0.0423, -0.0413], "angle_as_laid_between_film_shortest_in_plane_bond_and_face_shortest_repeat_degrees": 9.1, "k_mesh": [5, 2, 1], "electron_barrier_with_HSE06_edges_eV": 0.25, "ceramic_HSE06_gap_on_its_mesh_eV": 3.67, "barrier_range_over_the_middle_atoms_eV": 0.23, "barrier_definition": "The bulk's HSE06 conduction edge, lined up on the electrostatic potential at the slab's middle atoms, less the slab's r²SCAN+rVV10 Fermi level. The range is the span of those atoms' line-ups. That span is between single sites of a thin, relaxed slab, and isn't the mean's error. In 173 test designs the innermost atoms alone moved the mean by at most about 0.25 eV.", "bulk_HSE06_and_r2SCAN_edges_seconds_on_16_CPUs": 140, "crystals": ["CuAu is indexed in P4/mmm, with a = 2.845 Å, c = 3.533 Å, as DFT relaxed it. It started from the Crystallography Open Database's entry 9004223, which PET-MAD relaxed first."], "structure_relaxed_by_PET_MAD": {"cell_angstrom": [[-4.156, 3.543, 0.0], [-9.377, -10.629, 0.0], [0.0, 0.0, 29.291]], "elements": ["O", "O", "O", "O", "Ti", "Ti", "Ti", "Ti", "O", "O", "O", "O", "O", "O", "O", "O", "Ti", "Ti", "Ti", "Ti", "O", "O", "O", "O", "O", "O", "O", "O", "Ti", "Ti", "Ti", "Ti", "O", "O", "O", "O", "O", "O", "O", "O", "Ti", "Ti", "Ti", "Ti", "O", "O", "O", "O", "O", "O", "O", "O", "Ti", "Ti", "Ti", "Ti", "O", "O", "O", "O", "O", "O", "O", "O", "Ti", "Ti", "Ti", "Ti", "O", "O", "O", "O", "Cu", "Cu", "Cu", "Cu", "Cu", "Cu", "Au", "Au", "Au", "Au", "Au", "Au", "Cu", "Cu", "Cu", "Cu", "Cu", "Cu", "Au", "Au", "Au", "Au", "Au", "Au", "Cu", "Cu", "Cu", "Cu", "Cu", "Cu", "Au", "Au", "Au", "Au", "Au", "Au", "Cu", "Cu", "Cu", "Cu", "Cu", "Cu", "Au", "Au", "Au", "Au", "Au", "Au"], "positions_angstrom": [[-8.068, -5.076, 5.5], [-6.762, -1.533, 5.5], [-9.373, -8.618, 5.5], [-5.457, 2.01, 5.5], [-9.578, -4.518, 6.312], [-4.117, -4.518, 6.312], [-10.883, -8.061, 6.312], [-2.812, -0.976, 6.312], [-10.72, -6.11, 6.119], [-9.415, -2.567, 6.119], [-2.648, 0.976, 6.119], [-3.954, -2.567, 6.119], [-7.262, -7.383, 6.902], [-5.957, -3.84, 6.902], [-12.723, -7.383, 6.902], [-4.652, -0.298, 6.902], [-8.262, -9.027, 6.95], [-6.956, -5.484, 6.95], [-4.346, 1.602, 6.95], [-5.651, -1.941, 6.95], [-8.734, -4.829, 7.853], [-7.429, -1.286, 7.853], [-10.04, -8.372, 7.853], [-1.968, -1.286, 7.853], [-12.087, -5.606, 8.957], [-6.627, -5.606, 8.957], [-4.016, 1.48, 8.957], [-5.321, -2.063, 8.957], [-8.311, -4.986, 9.723], [-7.006, -1.443, 9.723], [-9.616, -8.528, 9.723], [-1.545, -1.443, 9.723], [-9.312, -6.629, 9.87], [-8.007, -3.086, 9.87], [-1.241, 0.457, 9.87], [-6.702, 0.457, 9.87], [-10.062, -4.338, 10.409], [-4.598, -4.333, 10.413], [-11.37, -7.888, 10.418], [-3.293, -0.798, 10.43], [-11.088, -5.974, 10.479], [-5.626, -5.974, 10.483], [-3.024, 1.113, 10.495], [-4.334, -2.426, 10.507], [-8.596, -8.912, 11.326], [-7.281, -5.368, 11.33], [-4.685, 1.719, 11.356], [-5.963, -1.812, 11.366], [-10.657, -6.123, 12.412], [-9.316, -2.572, 12.421], [-2.617, 0.959, 12.464], [-3.872, -2.61, 12.489], [-8.261, -9.013, 13.284], [-6.944, -5.504, 13.284], [-4.368, 1.636, 13.32], [-5.623, -1.988, 13.351], [-7.966, -7.12, 13.336], [-6.634, -3.596, 13.355], [-13.444, -7.102, 13.391], [-5.309, -0.06, 13.478], [-8.647, -4.859, 14.126], [-7.316, -1.354, 14.212], [-9.978, -8.371, 14.1], [-1.929, -1.29, 14.11], [-9.784, -6.439, 13.935], [-8.462, -2.925, 13.953], [-1.728, 0.669, 13.973], [-2.981, -2.944, 14.005], [-11.314, -5.83, 14.761], [-5.884, -5.946, 14.759], [-3.226, 1.35, 14.861], [-4.574, -2.498, 14.885], [-18.24, -10.206, 16.87], [-15.025, -6.817, 17.124], [-21.39, -13.836, 17.15], [-16.186, -12.033, 17.044], [-12.922, -8.574, 16.839], [-19.253, -15.644, 17.138], [-18.735, -12.889, 17.134], [-15.554, -9.406, 17.061], [-21.829, -16.499, 17.109], [-20.823, -11.123, 17.074], [-17.624, -7.605, 17.141], [-23.88, -14.722, 17.081], [-19.462, -11.684, 19.337], [-16.322, -8.177, 19.343], [-22.573, -15.264, 19.333], [-17.39, -13.45, 19.321], [-14.266, -9.949, 19.347], [-20.487, -17.029, 19.329], [-16.878, -10.805, 19.287], [-13.703, -7.323, 19.301], [-19.98, -14.355, 19.335], [-18.954, -9.055, 19.284], [-15.796, -5.523, 19.299], [-22.041, -12.565, 19.364], [-17.556, -9.543, 21.575], [-14.43, -6.0, 21.575], [-20.681, -13.086, 21.575], [-15.478, -11.314, 21.575], [-12.352, -7.772, 21.575], [-18.603, -14.857, 21.575], [-18.079, -12.2, 21.575], [-14.954, -8.657, 21.575], [-21.205, -15.743, 21.575], [-20.157, -10.429, 21.575], [-17.032, -6.886, 21.575], [-23.283, -13.972, 21.575], [-18.785, -10.937, 23.791], [-15.66, -7.394, 23.791], [-21.911, -14.48, 23.791], [-16.707, -12.708, 23.791], [-13.582, -9.166, 23.791], [-19.833, -16.251, 23.791], [-16.183, -10.051, 23.791], [-13.058, -6.508, 23.791], [-19.309, -13.594, 23.791], [-18.261, -8.28, 23.791], [-15.136, -4.737, 23.791], [-21.387, -11.823, 23.791]]}, "structure_relaxed_by_DFT": {"cell_angstrom": [[-4.156, 3.543, 0.0], [-9.377, -10.629, 0.0], [0.0, 0.0, 29.291]], "elements": ["O", "O", "O", "O", "Ti", "Ti", "Ti", "Ti", "O", "O", "O", "O", "O", "O", "O", "O", "Ti", "Ti", "Ti", "Ti", "O", "O", "O", "O", "O", "O", "O", "O", "Ti", "Ti", "Ti", "Ti", "O", "O", "O", "O", "O", "O", "O", "O", "Ti", "Ti", "Ti", "Ti", "O", "O", "O", "O", "O", "O", "O", "O", "Ti", "Ti", "Ti", "Ti", "O", "O", "O", "O", "O", "O", "O", "O", "Ti", "Ti", "Ti", "Ti", "O", "O", "O", "O", "Cu", "Cu", "Cu", "Cu", "Cu", "Cu", "Au", "Au", "Au", "Au", "Au", "Au", "Cu", "Cu", "Cu", "Cu", "Cu", "Cu", "Au", "Au", "Au", "Au", "Au", "Au", "Cu", "Cu", "Cu", "Cu", "Cu", "Cu", "Au", "Au", "Au", "Au", "Au", "Au", "Cu", "Cu", "Cu", "Cu", "Cu", "Cu", "Au", "Au", "Au", "Au", "Au", "Au"], "positions_angstrom": [[-8.068, -5.076, 5.5], [-6.762, -1.533, 5.5], [-9.373, -8.618, 5.5], [-5.457, 2.01, 5.5], [-9.578, -4.518, 6.312], [-4.117, -4.518, 6.312], [-10.883, -8.061, 6.312], [-2.812, -0.976, 6.312], [-10.72, -6.11, 6.119], [-9.415, -2.567, 6.119], [-2.648, 0.976, 6.119], [-3.954, -2.567, 6.119], [-7.262, -7.383, 6.902], [-5.957, -3.84, 6.902], [-12.723, -7.383, 6.902], [-4.652, -0.298, 6.902], [-8.262, -9.027, 6.95], [-6.956, -5.484, 6.95], [-4.346, 1.602, 6.95], [-5.651, -1.941, 6.95], [-8.734, -4.829, 7.853], [-7.429, -1.286, 7.853], [-10.04, -8.372, 7.853], [-1.968, -1.286, 7.853], [-12.087, -5.606, 8.957], [-6.627, -5.606, 8.957], [-4.016, 1.48, 8.957], [-5.321, -2.063, 8.957], [-8.311, -4.986, 9.723], [-7.006, -1.443, 9.723], [-9.616, -8.528, 9.723], [-1.545, -1.443, 9.723], [-9.312, -6.629, 9.87], [-8.007, -3.086, 9.87], [-1.241, 0.457, 9.87], [-6.702, 0.457, 9.87], [-10.064, -4.338, 10.413], [-4.601, -4.335, 10.422], [-11.372, -7.887, 10.424], [-3.298, -0.797, 10.425], [-11.086, -5.974, 10.497], [-5.628, -5.972, 10.505], [-3.024, 1.113, 10.512], [-4.329, -2.426, 10.523], [-8.601, -8.901, 11.323], [-7.288, -5.366, 11.33], [-4.69, 1.724, 11.348], [-5.975, -1.812, 11.36], [-10.674, -6.119, 12.427], [-9.337, -2.574, 12.44], [-2.635, 0.949, 12.469], [-3.884, -2.59, 12.491], [-8.286, -8.997, 13.276], [-6.963, -5.491, 13.291], [-4.379, 1.638, 13.313], [-5.64, -1.972, 13.33], [-7.995, -7.105, 13.356], [-6.667, -3.589, 13.364], [-13.469, -7.091, 13.387], [-5.33, -0.053, 13.474], [-8.672, -4.852, 14.134], [-7.33, -1.342, 14.201], [-10.004, -8.365, 14.086], [-1.94, -1.288, 14.106], [-9.815, -6.43, 13.966], [-8.482, -2.921, 13.982], [-1.739, 0.669, 13.986], [-3.002, -2.934, 14.026], [-11.354, -5.818, 14.763], [-5.9, -5.927, 14.774], [-3.25, 1.36, 14.849], [-4.607, -2.495, 14.87], [-18.244, -10.216, 16.821], [-15.045, -6.844, 17.09], [-21.383, -13.864, 17.116], [-16.197, -12.046, 17.0], [-12.928, -8.589, 16.782], [-19.255, -15.671, 17.099], [-18.745, -12.902, 17.098], [-15.57, -9.423, 17.042], [-21.834, -16.543, 17.078], [-20.824, -11.123, 17.061], [-17.64, -7.616, 17.113], [-23.87, -14.752, 17.062], [-19.478, -11.714, 19.296], [-16.336, -8.199, 19.304], [-22.582, -15.301, 19.3], [-17.412, -13.47, 19.288], [-14.285, -9.982, 19.318], [-20.498, -17.058, 19.294], [-16.898, -10.823, 19.237], [-13.714, -7.348, 19.251], [-19.991, -14.382, 19.286], [-18.972, -9.077, 19.238], [-15.808, -5.545, 19.251], [-22.048, -12.587, 19.313], [-17.537, -9.528, 21.496], [-14.411, -5.985, 21.496], [-20.662, -13.071, 21.496], [-15.459, -11.299, 21.496], [-12.334, -7.756, 21.496], [-18.585, -14.842, 21.496], [-18.061, -12.185, 21.496], [-14.935, -8.642, 21.496], [-21.186, -15.728, 21.496], [-20.138, -10.414, 21.496], [-17.013, -6.871, 21.496], [-23.264, -13.956, 21.496], [-18.767, -10.922, 23.712], [-15.641, -7.379, 23.712], [-21.892, -14.465, 23.712], [-16.689, -12.693, 23.712], [-13.563, -9.15, 23.712], [-19.814, -16.236, 23.712], [-16.165, -10.036, 23.712], [-13.039, -6.493, 23.712], [-19.29, -13.579, 23.712], [-18.243, -8.265, 23.712], [-15.117, -4.722, 23.712], [-21.368, -11.808, 23.712]]}, "run_times": ["search of a film's placings with PET-MAD (120 atoms): 52 s on 16 vCPUs (Intel Xeon).", "r²SCAN+rVV10 relaxation of a slab, 5 runs (48 to 120 atoms): 77 to 251 s each on 16 vCPUs (AMD EPYC).", "r²SCAN+rVV10 levels of a slab (120 atoms): 96 s on 16 vCPUs (AMD EPYC)."]}